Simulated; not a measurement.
{"material": "MoB on BAs(001)", "family": "metallic compounds on III–V and II–VI semiconductors", "design": {"semiconductor": "BAs", "face": "(001)", "contact": "MoB"}, "name": "MoB on BAs(001)", "semiconductor": "BAs", "semiconductor_face": "(001)", "contact": "MoB", "contact_structure": "relaxed from COD 9008953", "contact_space_group": "I4_1/amd", "spin": "none, so any magnetic order is left out", "terminating_element": null, "segregated_element": null, "method": "Periodic cells of alternating semiconductor and contact, each with two interfaces and its own orientation of the contact, which takes the strain. The learned potential PET-MAD chose each cell's endings and arrangement. Our DFT code then relaxed all but the semiconductor's middle in r²SCAN (PAW, 480 eV). A barrier joins r²SCAN's Fermi level to the bulk's HSE06 band edges through the electrostatic potential in that middle, with spin–orbit coupling in the valence edge. It and the interface energy are means of the cell's two interfaces. The interface energy is against the bulk semiconductor and the strained contact, whose strain energy is the learned potential's, at the chemical potentials given, which are in the middle of any range that is left free, and against the pure element for any added atoms. That with no reservoir has each cell at the potentials that favour it least, of those that the two crystals allow. A relaxation has settled once its forces are under 0.12 eV/Å and the next step promises under 0.03 eV, or once they are under 0.35 eV/Å and two steps have gained under 0.03 eV.", "check_against_measurements": {"summary": "This method failed its comparison with measurements on such contacts. Against 47 published barriers of cleanly laid contacts on III–V crystals, nearly all pure metals and two on an antimony-covered face, it was 0.30 eV off (root mean square), and 0.19 eV too low on average. The difference between two contacts on one crystal was 0.22 eV off, which is worse than the 0.17 eV of predicting none, though the difference between two semiconductors under one metal did beat that. These compounds, the ordered alloys and interface energies are unchecked. So these values are this method's, and aren't known to be a real contact's.", "properties": {}}, "notes": ["with one cell, the barrier is that of the arrangement found, and another search could give a different one", "arsenic's chemical potential is against its layers as r²SCAN relaxed them, which lie much further apart than in grey arsenic", "every interface is clean and at 0 K; the search lets the outer 3 to 4 Å of each crystal mix, which for a reactive metal can take up most or all of the contact, as that may be only 11 Å thick", "the search is short and can miss the lowest arrangement, and the barriers have no image lowering or band bending", "the k-mesh is shifted to leave out the zone's centre, so states at a band's very edge aren't sampled; a negative barrier means that the Fermi level lies in the band, and its size is rough", "VASP supplied the band edges' small steps from the k-mesh to the true extrema, and the spin–orbit shift"], "electron_barrier_eV": 1.42, "hole_barrier_eV": 0.34, "hse06_band_gap_eV": 1.76, "interface_energy_J_per_m2": 1.65, "interface_energy_with_no_reservoir_J_per_m2": 1.68, "values_are": "means over the cells", "cells_without_a_result": 0, "barrier_standard_error_eV": 0.14, "barrier_standard_error_is": "from the 0.14 eV by which such a contact's cells usually scatter", "chemical_potentials_against_the_elements_eV": {"B": -0.1, "As": -0.1, "Mo": -0.95}, "cells": [{"contact_face": "(001)", "contact_strains_percent": [-2.8, -2.8], "area_angstrom2": 45.8, "formula": "As36B74Mo40", "electron_barrier_eV": 1.42, "hole_barrier_eV": 0.34, "interface_energy_J_per_m2": 1.65, "k_mesh": [4, 4, 1], "largest_force_eV_per_angstrom": 0.117, "relaxation_settled": true, "thickest_mixed_layer_angstrom": 0.0, "contact_atoms": 80, "contact_atoms_over_3.6_angstrom_from_the_semiconductors": 56, "structure_from_the_learned_potential": {"lattice_angstrom": [[6.769, 0.0, 0.0], [0.0, 6.769, 0.0], [0.335, 1.584, 39.132]], "species": ["Mo", "Mo", "Mo", "Mo", "Mo", "B", "B", "B", "B", "B", "B", "B", "B", "B", "B", "Mo", "Mo", "Mo", "Mo", "Mo", "B", "As", "As", "As", "As", "B", "B", "B", "B", "As", "As", "As", "As", "B", "B", "B", "B", "As", "As", "As", "As", "B", "B", "B", "B", "As", "As", "As", "As", "B", "B", "B", "B", "As", "As", "As", "As", "B", "B", "B", "B", "As", "As", "As", "As", "B", "B", "B", "B", "As", "As", "As", "As", "B", "B", "B", "B", "As", "As", "As", "As", "B", "B", "B", "B", "As", "As", "As", "As", "B", "Mo", "Mo", "Mo", "Mo", "Mo", "B", "B", "B", "B", "B", "B", "B", "B", "B", "B", "Mo", "Mo", "Mo", "Mo", "Mo", "Mo", "Mo", "Mo", "Mo", "Mo", "B", "B", "B", "B", "B", "B", "B", "B", "B", "B", "Mo", "Mo", "Mo", "Mo", "Mo", "Mo", "Mo", "Mo", "Mo", "Mo", "B", "B", "B", "B", "B", "B", "B", "B", "B", "B", "Mo", "Mo", "Mo", "Mo", "Mo"], "cartesian_positions_angstrom": [[1.058, 0.39, -13.719], [3.775, 1.773, -13.713], [5.147, 5.844, -13.706], [6.487, 3.135, -13.699], [2.392, 4.471, -13.688], [4.446, 3.808, -12.988], [1.747, 2.433, -12.976], [3.096, 6.511, -12.975], [5.818, 1.097, -12.968], [0.382, 5.146, -12.881], [0.426, 1.75, -12.024], [3.078, 3.138, -11.981], [4.488, 0.416, -11.966], [5.77, 4.51, -11.953], [1.729, 5.825, -11.926], [5.137, 2.465, -11.262], [3.749, 5.153, -11.258], [2.48, 1.104, -11.249], [6.521, 6.569, -11.118], [0.985, 3.729, -11.112], [3.123, 3.243, -10.185], [6.738, 1.665, -9.196], [0.116, 5.115, -9.026], [3.311, 1.668, -8.896], [3.441, 5.089, -8.859], [5.086, 1.671, -7.82], [5.167, 5.011, -7.777], [1.597, 1.722, -7.77], [1.721, 5.136, -7.753], [5.113, 6.751, -6.604], [5.102, 3.348, -6.583], [1.653, 3.409, -6.579], [1.678, 0.034, -6.562], [3.38, 3.376, -5.408], [3.397, 6.782, -5.4], [-0.005, 3.382, -5.361], [0.0, 6.771, -5.363], [3.385, 5.078, -4.204], [3.391, 1.695, -4.194], [-0.006, 5.077, -4.179], [0.001, 1.693, -4.176], [5.077, 1.692, -2.992], [5.077, 5.077, -2.992], [1.692, 1.692, -2.992], [1.692, 5.077, -2.992], [5.077, 3.384, -1.795], [5.077, 6.769, -1.795], [1.692, 3.384, -1.795], [1.692, 6.769, -1.795], [0.0, 6.769, -0.598], [0.0, 3.384, -0.598], [3.384, 6.769, -0.598], [3.384, 3.384, -0.598], [0.0, 1.692, 0.598], [0.0, 5.077, 0.598], [3.384, 1.692, 0.598], [3.384, 5.077, 0.598], [1.692, 5.077, 1.795], [1.692, 1.692, 1.795], [5.077, 5.077, 1.795], [5.077, 1.692, 1.795], [1.692, 6.769, 2.992], [1.692, 3.384, 2.992], [5.077, 6.769, 2.992], [5.077, 3.384, 2.992], [3.384, 3.391, 4.187], [3.383, 6.769, 4.192], [0.002, 3.38, 4.183], [-0.003, 6.76, 4.187], [3.383, 5.078, 5.403], [3.382, 1.702, 5.373], [0.001, 5.065, 5.389], [-0.0, 1.688, 5.37], [5.077, 1.69, 6.555], [1.688, 1.697, 6.558], [5.087, 5.06, 6.596], [1.68, 5.08, 6.606], [5.107, 0.016, 7.752], [1.712, 0.038, 7.775], [1.651, 3.36, 7.781], [5.056, 3.344, 7.797], [3.441, 6.735, 8.948], [0.021, 0.094, 8.962], [3.317, 3.29, 8.97], [6.744, 3.367, 9.018], [3.41, 5.016, 10.052], [6.732, 5.151, 10.087], [3.404, 1.576, 10.219], [6.731, 1.718, 10.396], [1.525, 5.357, 11.381], [2.004, 0.728, 12.298], [4.846, 1.962, 12.312], [6.146, 6.007, 12.444], [0.741, 3.352, 12.452], [3.428, 4.735, 12.452], [4.1, 6.754, 13.116], [2.786, 2.71, 13.138], [5.459, 3.992, 13.155], [1.413, 5.407, 13.173], [0.026, 1.288, 13.215], [3.424, 1.332, 14.071], [6.143, 2.665, 14.163], [4.787, 5.387, 14.168], [0.708, 6.735, 14.17], [2.086, 4.037, 14.18], [2.748, 6.093, 14.876], [1.414, 1.995, 14.887], [4.122, 3.335, 14.896], [0.05, 4.708, 14.9], [5.435, 0.657, 14.908], [6.141, 2.679, 16.742], [3.428, 1.326, 16.75], [0.72, 6.744, 16.737], [4.78, 5.387, 16.737], [2.079, 4.034, 16.734], [0.045, 4.71, 17.477], [4.108, 3.355, 17.477], [1.399, 2.004, 17.481], [5.46, 0.647, 17.479], [2.75, 6.063, 17.475], [5.46, 4.033, 18.506], [2.752, 2.681, 18.508], [0.045, 1.325, 18.508], [4.105, 6.739, 18.508], [1.398, 5.386, 18.503], [0.723, 3.358, 19.241], [4.784, 2.003, 19.242], [2.076, 0.649, 19.242], [6.137, 6.064, 19.24], [3.43, 4.71, 19.239], [1.4, 5.385, 21.08], [5.459, 4.033, 21.081], [2.753, 2.678, 21.082], [0.046, 1.325, 21.08], [4.107, 6.74, 21.082], [6.136, 6.061, 21.816], [3.429, 4.707, 21.821], [0.722, 3.354, 21.816], [4.783, 2.0, 21.818], [2.077, 0.645, 21.816], [0.044, 4.707, 22.844], [4.107, 3.353, 22.848], [1.401, 1.998, 22.846], [5.461, 0.647, 22.848], [2.753, 6.058, 22.85], [0.724, 6.735, 23.572], [4.785, 5.386, 23.588], [2.076, 4.028, 23.585], [6.14, 2.679, 23.58], [3.432, 1.319, 23.585]]}, "structure_relaxed_in_r2scan": {"lattice_angstrom": [[6.769, 0.0, 0.0], [0.0, 6.769, 0.0], [0.246, 1.442, 39.166]], "species": ["Mo", "Mo", "Mo", "Mo", "Mo", "B", "B", "B", "B", "B", "B", "B", "B", "B", "B", "Mo", "Mo", "Mo", "Mo", "Mo", "B", "As", "As", "As", "As", "B", "B", "B", "B", "As", "As", "As", "As", "B", "B", "B", "B", "As", "As", "As", "As", "B", "B", "B", "B", "As", "As", "As", "As", "B", "B", "B", "B", "As", "As", "As", "As", "B", "B", "B", "B", "As", "As", "As", "As", "B", "B", "B", "B", "As", "As", "As", "As", "B", "B", "B", "B", "As", "As", "As", "As", "B", "B", "B", "B", "As", "As", "As", "As", "B", "Mo", "Mo", "Mo", "Mo", "Mo", "B", "B", "B", "B", "B", "B", "B", "B", "B", "B", "Mo", "Mo", "Mo", "Mo", "Mo", "Mo", "Mo", "Mo", "Mo", "Mo", "B", "B", "B", "B", "B", "B", "B", "B", "B", "B", "Mo", "Mo", "Mo", "Mo", "Mo", "Mo", "Mo", "Mo", "Mo", "Mo", "B", "B", "B", "B", "B", "B", "B", "B", "B", "B", "Mo", "Mo", "Mo", "Mo", "Mo"], "cartesian_positions_angstrom": [[1.185, 0.516, -13.759], [3.902, 1.886, -13.778], [5.262, 5.958, -13.762], [6.61, 3.241, -13.766], [2.538, 4.587, -13.769], [4.579, 3.919, -13.017], [1.881, 2.55, -13.026], [3.222, 6.623, -12.99], [5.936, 1.21, -12.994], [0.508, 5.274, -12.965], [0.565, 1.874, -12.009], [3.23, 3.239, -12.018], [4.603, 0.531, -11.996], [5.902, 4.615, -11.994], [1.856, 5.956, -11.98], [5.31, 2.563, -11.299], [3.868, 5.255, -11.32], [2.606, 1.231, -11.302], [6.614, 6.645, -11.213], [1.157, 3.912, -11.278], [3.24, 3.286, -10.213], [6.544, 1.628, -9.106], [0.13, 5.064, -9.082], [3.228, 1.66, -8.887], [3.436, 4.998, -8.888], [4.986, 1.584, -7.776], [5.177, 4.96, -7.813], [1.505, 1.73, -7.804], [1.706, 5.123, -7.772], [5.058, 6.685, -6.588], [5.082, 3.308, -6.584], [1.626, 3.4, -6.586], [1.652, 0.028, -6.582], [3.361, 3.367, -5.412], [3.363, 6.752, -5.39], [-0.024, 3.367, -5.36], [-0.025, 6.749, -5.378], [3.369, 5.062, -4.199], [3.386, 1.684, -4.198], [-0.012, 5.066, -4.18], [-0.003, 1.677, -4.181], [5.077, 1.692, -2.992], [5.077, 5.077, -2.992], [1.692, 1.692, -2.992], [1.692, 5.077, -2.992], [5.077, 3.384, -1.795], [5.077, 6.769, -1.795], [1.692, 3.384, -1.795], [1.692, 6.769, -1.795], [0.0, 6.769, -0.598], [0.0, 3.384, -0.598], [3.384, 6.769, -0.598], [3.384, 3.384, -0.598], [0.0, 1.692, 0.598], [0.0, 5.077, 0.598], [3.384, 1.692, 0.598], [3.384, 5.077, 0.598], [1.692, 5.077, 1.795], [1.692, 1.692, 1.795], [5.077, 5.077, 1.795], [5.077, 1.692, 1.795], [1.692, 6.769, 2.992], [1.692, 3.384, 2.992], [5.077, 6.769, 2.992], [5.077, 3.384, 2.992], [3.38, 3.412, 4.188], [3.376, 6.792, 4.188], [-0.003, 3.396, 4.186], [-0.011, 6.776, 4.189], [3.361, 5.113, 5.396], [3.364, 1.727, 5.374], [-0.018, 5.087, 5.394], [-0.024, 1.708, 5.375], [5.046, 1.734, 6.57], [1.665, 1.734, 6.554], [5.051, 5.111, 6.586], [1.663, 5.118, 6.606], [5.088, 0.058, 7.77], [1.692, 0.085, 7.78], [1.603, 3.399, 7.776], [4.984, 3.418, 7.785], [3.414, 6.778, 8.964], [0.014, 0.201, 8.989], [3.253, 3.31, 9.004], [6.654, 3.486, 8.976], [3.285, 5.052, 10.08], [6.7, 5.253, 10.08], [3.357, 1.593, 10.263], [6.685, 1.92, 10.309], [1.538, 5.295, 11.401], [2.129, 0.622, 12.445], [4.885, 1.928, 12.395], [6.226, 5.937, 12.484], [0.793, 3.241, 12.494], [3.484, 4.677, 12.512], [4.181, 6.692, 13.16], [2.843, 2.643, 13.17], [5.526, 3.942, 13.18], [1.464, 5.319, 13.203], [0.1, 1.212, 13.205], [3.494, 1.273, 14.14], [6.204, 2.616, 14.189], [4.846, 5.331, 14.177], [0.77, 6.668, 14.213], [2.142, 3.971, 14.204], [2.806, 6.021, 14.95], [1.462, 1.943, 14.95], [4.177, 3.29, 14.944], [0.105, 4.655, 14.962], [5.502, 0.6, 14.944], [6.197, 2.635, 16.758], [3.473, 1.278, 16.754], [0.773, 6.694, 16.768], [4.833, 5.341, 16.753], [2.123, 3.989, 16.766], [0.092, 4.668, 17.498], [4.157, 3.312, 17.488], [1.448, 1.96, 17.499], [5.506, 0.606, 17.492], [2.799, 6.021, 17.496], [5.505, 3.992, 18.521], [2.799, 2.639, 18.526], [0.09, 1.284, 18.53], [4.153, 6.699, 18.521], [1.445, 5.344, 18.531], [0.766, 3.316, 19.255], [4.828, 1.962, 19.243], [2.122, 0.611, 19.253], [6.177, 6.024, 19.25], [3.476, 4.668, 19.248], [1.438, 5.353, 21.093], [5.502, 3.998, 21.093], [2.792, 2.645, 21.095], [0.086, 1.292, 21.1], [4.15, 6.708, 21.094], [6.177, 6.032, 21.818], [3.47, 4.679, 21.814], [0.762, 3.321, 21.82], [4.823, 1.968, 21.821], [2.115, 0.618, 21.824], [0.082, 4.679, 22.848], [4.144, 3.325, 22.849], [1.437, 1.97, 22.854], [5.499, 0.619, 22.856], [2.791, 6.032, 22.848], [0.762, 6.702, 23.591], [4.819, 5.355, 23.58], [2.115, 4.004, 23.579], [6.173, 2.657, 23.591], [3.468, 1.295, 23.594]]}}], "run_times": ["structure search with the learned potential PET-MAD (150 atoms): 795 s on 16 vCPUs (AMD EPYC).", "r²SCAN relaxation in our DFT code (150 atoms): 140 s on 16 vCPUs (AMD EPYC).", "r²SCAN single point in our DFT code (150 atoms): 600 s on 16 vCPUs (AMD EPYC)."]}